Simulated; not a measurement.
{"formula": "CoRh2Ir9", "space_group": "P4/mmm", "property": "magnetic ground state among collinear orders", "method": {"name": "r²SCAN", "program": "dft", "known_error": "On metals of V to Ni other than oxides and halides in our tests, it told rightly whether a magnet has a net moment or is an antiferromagnet in 82 of 96, made strong magnets' net moments 14% too large on average, and gave moments to 13 of 22 that have no magnetic order. Its competing phases and elements may have used any of our builds. Put on one zero, their energies agreed within 0.13 meV per atom in nine of ten, but about one magnetic run in fifty ended in another state."}, "notes": ["The moments are spins alone, and a site's is that within a sphere whose radius is about 0.4 of its atom's shortest bond.", "A label such as Ir4 counts that element's sites, in the structure's order.", "The values with spin–orbit coupling rest on a further run, with no atom moved and the spins started along c. All the others leave it out.", "r²SCAN puts the magnetic metals Cr, Fe and Co too low in energy beside many of their compounds, so one that has been made can seem unstable, most of all where that element is among its competing phases.", "Plain r²SCAN's moments in the antiferromagnetic metals that we tested were about right where the measured ones are large, but 1 to 2 μB too high where those are about 2 μB or less. Plain r²SCAN also gives moments, small or large, to many metals that have no magnetic order."], "caution": "Some of these results are doubtful; see the notes after them.", "values": {"magnetic_order": "antiferromagnetic", "kind_of_order_is_decided_in_this_method": true, "net_moment_μB_per_formula_unit": 0.0, "site_moments_μB": {"Co": [2.04, -2.04], "Rh": [0.04, -0.04], "Ir4": [0.07, -0.07, 0.0]}, "with_spin_orbit": {"sizes_of_spin_moments_μB": {"Co": 1.96}}, "without_it_on_the_same_k_points": {"sizes_of_spin_moments_μB": {"Co": 2.0}}, "list_of_orders": [{"order": "the ground state's order (spins opposed in half of the Co–Co pairs at 3.82 Å and all at 11.43 Å)", "energy_meV_per_magnetic_atom": -44}, {"order": "spins opposed in half of the Co–Co pairs at 3.82 Å and none at 11.43 Å", "energy_meV_per_magnetic_atom": -43}, {"order": "spins opposed in none of the Co–Co pairs at 3.82 Å and all at 11.43 Å", "energy_meV_per_magnetic_atom": -2.9}, {"order": "parallel spins", "energy_meV_per_magnetic_atom": 0}, {"order": "spins opposed in all of the Co–Co pairs at 3.82 Å and none at 11.43 Å", "energy_meV_per_magnetic_atom": 30}]}, "structure": {"cell": {"a": 3.82, "c": 11.432}, "sites": [["Co", "1a", 0, 0, 0], ["Rh", "2g", 0, 0, 0.3317], ["Ir", "1c", 0.5, 0.5, 0], ["Ir", "2e", 0, 0.5, 0.5], ["Ir", "2h", 0.5, 0.5, 0.3327], ["Ir", "4i", 0, 0.5, 0.164]], "relaxed_in": "r²SCAN", "starting_structure": "a calculated one from the Alexandria database"}, "ground_state": {"method": "r²SCAN", "program": "dft", "energy_above_hull_meV_per_atom": 25}, "notes_on_the_results": {"notes": ["By their coarse meshes of k-points, the list's energies can be several meV off.", "Spins are opposed in half of the Co–Co pairs at 3.82 Å and in all at 5.40 Å. The spins form alternating (101) layers, 3.6 Å apart.", "This is the lowest state found from seven collinear starts. The list's distances and energies, per Co, are from rougher runs with fewer k-points, on the structure relaxed from parallel spins. With the two compared states relaxed and with the full k-points, this state lies 20 meV per Co below parallel spins. The list leaves out further states, from +54 up."]}}